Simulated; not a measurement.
{"formula": "La2Si2O7", "space_group": "P-1", "property": "dielectric response", "method": {"name": "r²SCAN perturbation theory, at 0 K", "program": "dft", "known_error": "In our tests against measurements, in r²SCAN, electronic permittivities of main-group and closed-shell compounds were typically 4% too high (65 crystals), and static ones under 20 were 4% off (85, mostly measured at room temperature)."}, "notes": ["The indices and the reflectance, at normal incidence, hold well below the gap and above the vibrations, and the polarisability is by Clausius and Mossotti's relation. A single permittivity is a mean over directions, and the single index and the reflectance follow from the mean electronic permittivity. The principal indices are listed lowest first, and the birefringence is their spread.", "Tensors have x along a and y in the plane of a and b, and a Born tensor is that of the atom at its site's listed position, with a row for each direction of the field. An element's sites are numbered in the structure's order.", "The listed frequencies are harmonic, at Γ and transverse, with each degenerate set given once. Stability away from Γ wasn't calculated.", "The remaining notes are on the crystal's structure and ground state.", "The gap in r²SCAN is typically 20 to 30% too narrow, by our tests."], "values": {"static_permittivity": 14.0, "electronic_permittivity": 3.45, "ionic_permittivity": 10.5, "refractive_index": 1.86, "principal_refractive_indices": [1.84, 1.856, 1.879], "birefringence": 0.038, "reflectance_below_the_gap": 0.09, "electronic_polarisability_Å3_per_formula_unit": 15.6, "static_permittivity_tensor": [[13.4, 0.4, 0.4], [0.4, 14.0, -1.0], [0.4, -1.0, 14.6]], "electronic_permittivity_tensor": [[3.45, 0.01, 0.02], [0.01, 3.4, 0.05], [0.02, 0.05, 3.5]], "born_charges_e": [{"site": "La1", "mean": 4.14, "tensor": [[3.87, -0.11, -0.21], [-0.09, 4.38, 0.09], [-0.2, 0.14, 4.16]]}, {"site": "La2", "mean": 4.15, "tensor": [[4.14, 0.35, 0.02], [0.22, 3.88, 0.27], [0.08, 0.26, 4.44]]}, {"site": "La3", "mean": 4.13, "tensor": [[4.15, -0.31, -0.05], [-0.38, 4.01, 0.12], [-0.09, 0.18, 4.22]]}, {"site": "La4", "mean": 4.11, "tensor": [[4.32, 0.31, 0.08], [0.38, 3.81, 0.29], [0.26, 0.35, 4.2]]}, {"site": "Si1", "mean": 3.17, "tensor": [[3.26, 0.12, 0.04], [-0.02, 3.07, 0.24], [-0.04, -0.17, 3.19]]}, {"site": "Si2", "mean": 3.16, "tensor": [[3.13, -0.07, 0.27], [-0.18, 3.12, -0.02], [0.08, 0.08, 3.23]]}, {"site": "Si3", "mean": 3.17, "tensor": [[3.1, -0.21, -0.12], [0.06, 3.2, -0.3], [0.04, -0.2, 3.22]]}, {"site": "Si4", "mean": 3.17, "tensor": [[3.29, -0.12, 0.45], [0.22, 2.99, 0.04], [0.17, -0.04, 3.23]]}, {"site": "O1", "mean": -2.14, "tensor": [[-2.3, -0.17, -0.12], [-0.13, -2.04, -0.1], [-0.07, -0.06, -2.09]]}, {"site": "O2", "mean": -2.06, "tensor": [[-2.85, -0.22, -0.19], [-0.21, -1.48, 0.08], [-0.2, 0.08, -1.83]]}, {"site": "O3", "mean": -2.0, "tensor": [[-1.58, 0.14, 0.04], [0.13, -2.88, -0.29], [0.01, -0.21, -1.53]]}, {"site": "O4", "mean": -2.1, "tensor": [[-2.44, 0.07, 0.11], [0.07, -1.61, -0.16], [0.1, -0.16, -2.26]]}, {"site": "O5", "mean": -1.99, "tensor": [[-1.73, -0.07, 0.07], [-0.12, -1.74, -0.7], [0.01, -0.73, -2.49]]}, {"site": "O6", "mean": -2.1, "tensor": [[-2.19, -0.3, -0.24], [-0.39, -2.38, -0.06], [-0.19, -0.05, -1.71]]}, {"site": "O7", "mean": -2.06, "tensor": [[-2.0, 0.04, -0.01], [0.08, -2.34, 0.18], [0, 0.22, -1.83]]}, {"site": "O8", "mean": -1.97, "tensor": [[-1.8, 0.11, 0.6], [0.06, -1.68, 0.02], [0.75, 0.03, -2.44]]}, {"site": "O9", "mean": -2.11, "tensor": [[-1.38, -0.37, -0.06], [-0.4, -2.52, 0.17], [-0.12, 0.16, -2.43]]}, {"site": "O10", "mean": -2.16, "tensor": [[-2.37, -0.01, -0.12], [0, -1.74, 0.08], [-0.1, 0.1, -2.36]]}, {"site": "O11", "mean": -2.19, "tensor": [[-2.06, 0.17, -0.11], [0.17, -2.38, 0.18], [-0.1, 0.12, -2.13]]}, {"site": "O12", "mean": -2.12, "tensor": [[-2.51, 0.32, -0.24], [0.28, -1.35, -0.12], [-0.15, -0.15, -2.51]]}, {"site": "O13", "mean": -2.12, "tensor": [[-2.52, 0.33, -0.1], [0.26, -1.98, 0.1], [-0.13, 0.09, -1.84]]}, {"site": "O14", "mean": -2.1, "tensor": [[-1.54, 0, -0.12], [-0.01, -2.33, -0.1], [-0.09, -0.02, -2.45]]}], "infrared_active_frequencies_cm-1": [57, 63, 72, 88, 103, 112, 119, 133, 147, 150, 156, 160, 171, 182, 185, 192, 208, 217, 221, 226, 228, 240, 245, 248, 254, 259, 283, 305, 317, 330, 343, 349, 373, 402, 428, 435, 450, 461, 464, 483, 488, 494, 501, 507, 540, 549, 560, 690, 697, 838, 850, 870, 885, 896, 903, 912, 938, 948, 962, 974, 985, 999, 1031], "permittivity_that_each_adds": [0.37, 0.15, 0.24, 0.1, 0.12, 0.08, 0.23, 0.71, 0.24, 1.06, 0.4, 0.87, 1.27, 0.45, 0.22, 0.66, 0.45, 0.17, 0.35, 0.05, 0.15, 0.04, 0.11, 0.12, 0.15, 0.07, 0.08, 0.06, 0.03, 0.03, 0.03, 0.03, 0.03, 0.05, 0.04, 0.02, 0.06, 0.08, 0.04, 0.16, 0.02, 0.08, 0.06, 0.1, 0.02, 0.0, 0.01, 0.03, 0.03, 0.04, 0.04, 0.07, 0.06, 0.06, 0.02, 0.02, 0.1, 0.02, 0.01, 0.08, 0.06, 0.03, 0.01], "other_optical_frequencies_cm-1": [50, 69, 75, 77, 95, 97, 103, 114, 120, 139, 140, 144, 148, 159, 171, 176, 184, 189, 194, 198, 211, 220, 229, 234, 242, 250, 253, 263, 270, 276, 300, 326, 335, 341, 360, 387, 408, 416, 430, 441, 457, 471, 485, 491, 499, 508, 532, 539, 552, 563, 697, 700, 838, 850, 885, 890, 908, 918, 925, 942, 947, 953, 970, 976, 986, 994], "highest_polar_longitudinal_frequency_cm-1": 1054}, "measured": ["Measured on La2Si2O7 (phase not stated): refractive index 1.762 (at 589 nm, greatest principal value).", "Measured on La2Si2O7 (phase not stated): refractive index 1.752 (at 589 nm, least principal value)."], "structure": {"cell": {"a": 6.821, "b": 6.875, "c": 12.517, "alpha": 82.84, "beta": 88.3, "gamma": 88.88}, "sites": [["La", "2i", 0.0809, 0.3337, 0.1558], ["La", "2i", 0.2377, 0.7152, 0.3518], ["La", "2i", 0.3226, 0.2631, 0.8615], ["La", "2i", 0.3693, 0.8672, 0.6394], ["Si", "2i", 0.1625, 0.8141, 0.0885], ["Si", "2i", 0.1634, 0.1942, 0.4118], ["Si", "2i", 0.2268, 0.3956, 0.6068], ["Si", "2i", 0.4301, 0.7844, 0.8962], ["O", "2i", 0.0037, 0.3266, 0.9517], ["O", "2i", 0.0183, 0.8663, 0.6546], ["O", "2i", 0.0608, 0.9815, 0.15], ["O", "2i", 0.0766, 0.4155, 0.7086], ["O", "2i", 0.0926, 0.2833, 0.5242], ["O", "2i", 0.2937, 0.6384, 0.8385], ["O", "2i", 0.2974, 0.3521, 0.3363], ["O", "2i", 0.2995, 0.9035, 0.9827], ["O", "2i", 0.3035, 0.5971, 0.5423], ["O", "2i", 0.3086, 0.6699, 0.1656], ["O", "2i", 0.3072, 0.0053, 0.447], ["O", "2i", 0.3804, 0.3151, 0.045], ["O", "2i", 0.4026, 0.2505, 0.6531], ["O", "2i", 0.4885, 0.9622, 0.804]], "relaxed_in": "r²SCAN", "starting_structure": "a measured one from the Crystallography Open Database"}, "ground_state": {"method": "r²SCAN", "program": "dft", "energy_above_hull_meV_per_atom": 0, "magnetic_order": "none"}, "notes_on_the_results": {"notes": ["Of the 10.5 that the ions add to the mean permittivity, 1.27 comes from the vibration at 171 cm⁻¹ (kinetic energy 51% O, 31% La and 18% Si), 1.06 from that at 150 cm⁻¹ (53% La and 38% O) and 0.87 from that at 160 cm⁻¹ (66% La and 27% O). The lowest vibration that adds 0.1 or more is at 57 cm⁻¹ (65% La and 26% O), and adds 0.37. The polar vibrations' mean frequency, weighted by what each adds and taken over inverse squares, is 143 cm⁻¹.", "The lowest optical vibration's kinetic energy is 79% La and 16% O, and the highest one's 60% O and 40% Si.", "The structure's symmetry forbids piezoelectricity."]}, "run_times": {"this_property": ["r²SCAN DFPT Γ-point phonons, permittivity and Born charges with their ground state (44 atoms, 16 k-points): 34 min on 16 vCPUs (AMD EPYC)."]}}